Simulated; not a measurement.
{"formula": "CaSiO3", "space_group": "P-1", "property": "orbital make-up of the electronic states", "method": {"name": "r²SCAN, with Löwdin's projections of the states", "program": "our DFT code", "known_error": "In our tests on 61 crystals, our DFT code and VASP agreed within 0.05 eV on a centre and 1 point on a share nine times in ten, but another choice of orbitals often changes a share by 10 to 60% of itself, and typically moves a centre by 0.1 eV, or by 0.3 for an early metal's d and 0.7 for a metal's p."}, "notes": ["Our DFT code projects the states on free atoms' orbitals, made orthogonal by Löwdin's method, and our own script averages over energy, so counts and shares are approximate.", "A shell's centre is the mean energy of the middle 80% of its filled states, over all its element's atoms, and its marks are the means around their 10% and 90% points. Its count includes its share of the bonds, so a formally empty shell has one too.", "What a shell has below the lowest energy that is counted, as in the 2s bands of N, O and F, is left out, so its count can be short.", "Energies are from the valence-band top, and states are counted down to −12 eV. A shell may have gaps between its marks, so its centre is a mean and needn't be a level. Weight in a distant band can pull a mark far out, and the centre too.", "The shares of the highest filled and the lowest empty state are means over any states that are degenerate with them. Those within 0.3 eV can differ, since a flatter band nearby can outweigh that state.", "The empty d shell of Ca is projected on for the shares, and not for the counts.", "The d shell of Ca is wide enough to take in part of the neighbours' states, so its weight in the filled states can be too high.", "The remaining notes are on the crystal's structure and ground state.", "A real form can lie above another if it is made at high pressure or temperature. DFT can also misrank two forms, as r²SCAN puts rutile above anatase, and hcp Co above bcc.", "The gap in r²SCAN is typically 20 to 30% too narrow, by our tests."], "caution": "Some of these results are doubtful; see the notes after them.", "structure": {"cell": {"a": 6.653, "b": 6.696, "c": 9.276, "alpha": 69.73, "beta": 83.48, "gamma": 75.99}, "sites": [["Ca", "2i", 0.0741, 0.4214, 0.3354], ["Ca", "2i", 0.238, 0.2554, 0.0005], ["Ca", "2i", 0.41, 0.7677, 0.3524], ["Si", "2i", 0.0428, 0.0219, 0.6988], ["Si", "2i", 0.2704, 0.7736, 0.9845], ["Si", "2i", 0.3927, 0.661, 0.7062], ["O", "2i", 0.0431, 0.7305, 0.4035], ["O", "2i", 0.1281, 0.6001, 0.0603], ["O", "2i", 0.1364, 0.0044, 0.8628], ["O", "2i", 0.1399, 0.1106, 0.264], ["O", "2i", 0.2449, 0.9012, 0.6135], ["O", "2i", 0.2677, 0.471, 0.7431], ["O", "2i", 0.386, 0.8432, 0.0946], ["O", "2i", 0.4127, 0.3831, 0.4058], ["O", "2i", 0.4534, 0.6898, 0.8648]], "relaxed_in": "r²SCAN", "starting_structure": "a measured one from the Crystallography Open Database"}, "values": {"filled_shells": {"Si 3p": {"electrons_per_atom": 0.9, "centre_eV": -4.02, "lower_mark_eV": -6.4, "upper_mark_eV": -1.7}, "O 2p": {"electrons_per_atom": 5.2, "centre_eV": -2.19, "lower_mark_eV": -5.3, "upper_mark_eV": -0.5}}, "shares_within_0.3_eV_of_the_valence_band_top_percent": {"O 2p": 95, "Ca 3d": 2, "Si 3p": 1, "the rest": 2}, "shares_within_0.3_eV_of_the_conduction_band_bottom_percent": {"Ca 3d": 9, "O 2p": 3, "Si 3p": 2, "the rest": 85}, "shares_of_the_highest_filled_state_percent": {"O 2p": 96, "Ca 3d": 2, "the rest": 2}, "shares_of_the_lowest_empty_state_percent": {"Ca 3d": 8, "Si 3p": 2, "O 2p": 1, "the rest": 90}}, "ground_state": {"method": "r²SCAN", "program": "our DFT code", "energy_above_hull_meV_per_atom": 14, "magnetic_order": "none"}, "notes_on_the_results": {"notes": ["The rest of the states lies in shells that aren't named, such as most elements' outer s, or in no orbital, as between the atoms. At the conduction-band bottom it is so large that the named shells are a poor description. Most metals' empty p shells aren't projected on, so their neighbours' counts and shares take in part of that weight.", "The remaining notes are on the crystal's structure and ground state.", "The crystal lies 14 meV per atom above another structure of this formula, a measured one (COD 9005777) in space group P-1 too but with its atoms arranged differently."]}, "run_times": {"this_property": ["Our DFT code, r²SCAN single point with density of states, 2 runs (30 atoms, 48 k-points, 567-point k-mesh for the density of states): 2.0 to 2.2 min each on 16 vCPUs.", "Of these, the runs added for the analysis of the shells used 31 vCPU-minutes.", "Of these, the runs added for the analysis of the band edges used 35 vCPU-minutes."]}}